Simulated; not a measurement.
{"formula": "C7H5BrO2", "space_group": "C2/c", "property": "relaxed structure and formation energy", "method": {"name": "r²SCAN+rVV10", "program": "dft", "known_error": "On molecular and organic crystals with hydrogen in our tests, none with a Hubbard U, it put 14 formation energies 0.1 eV per atom below their measured enthalpies, and made volumes 5% too small, on average. Its competing phases and elements may have used any of our builds. Put on one zero, their energies agreed within 0.13 meV per atom in nine of ten, but about one magnetic run in fifty ended in another state."}, "notes": ["The hull is built from a list of measured and predicted phases of these elements, in the same method. Most of those were relaxed by a learned potential and then loosely by DFT, which in a few left the potential's cell as it was.", "The formation energy leaves out zero-point energy, which matters with so much hydrogen.", "The cohesive energy is relative to free atoms, and not to free molecules.", "An organic compound can lie far above the hull and still keep, since its bonds change only over high barriers.", "The groups are judged by their atoms' distances, and leave out bonds to metals.", "A label such as C1 counts that element's sites, in the structure's order.", "The formation energy is relative to graphite, H₂ molecules, O₂ molecules and solid Br₂.", "Our list of phases has no other structure of this formula, so none was compared.", "In a crystal of molecules, the gap in r²SCAN+rVV10 was typically 35 to 45% narrower than by G₀W₀ in our tests."], "structure": {"cell": {"a": 14.667, "b": 3.89, "c": 22.559, "beta": 96.64}, "sites": [["C", "8f", 0.1035, 0.1035, 0.0561], ["C", "8f", 0.1453, 0.289, 0.8918], ["C", "8f", 0.1464, 0.1137, 0.8383], ["C", "8f", 0.1876, 0.1952, 0.0956], ["C", "8f", 0.1886, 0.3678, 0.1503], ["C", "8f", 0.2275, 0.3833, 0.9241], ["C", "8f", 0.2292, 0.0381, 0.817], ["H", "8f", 0.059, 0.1571, 0.4867], ["H", "8f", 0.0807, 0.3533, 0.9079], ["H", "8f", 0.0829, 0.0324, 0.8127], ["H", "8f", 0.2273, 0.4804, 0.4658], ["H", "8f", 0.23, 0.0971, 0.2752], ["O", "8f", 0.0276, 0.2312, 0.06], ["O", "8f", 0.1176, 0.1209, 0.5144], ["Br", "8f", 0.0806, 0.4806, 0.1853]], "relaxed_in": "r²SCAN+rVV10", "before_relaxation": {"source": "a measured one from the Crystallography Open Database", "space_group": "C2/c", "cell": {"a": 14.796, "b": 3.991, "c": 22.924, "beta": 96.91}, "sites": [["C", "8f", 0.1037, 0.098, 0.0563], ["C", "8f", 0.1463, 0.3045, 0.8904], ["C", "8f", 0.1473, 0.1375, 0.838], ["C", "8f", 0.1881, 0.1832, 0.0959], ["C", "8f", 0.1891, 0.3466, 0.15], ["C", "8f", 0.2278, 0.3931, 0.9232], ["C", "8f", 0.2293, 0.0629, 0.8171], ["H", "8f", 0.073, 0.159, 0.4929], ["H", "8f", 0.0912, 0.358, 0.9038], ["H", "8f", 0.0927, 0.074, 0.8164], ["H", "8f", 0.2266, 0.4943, 0.4586], ["H", "8f", 0.2296, 0.0469, 0.2814], ["O", "8f", 0.0294, 0.2224, 0.0597], ["O", "8f", 0.1181, 0.1217, 0.5154], ["Br", "8f", 0.0817, 0.4548, 0.184]]}}, "values": {"formation_energy_eV_per_atom": -0.27, "energy_above_hull_meV_per_atom": 227, "cohesive_energy_eV_per_atom": 5.12, "band_gap_eV": 3.37, "gap_is_direct": true, "least_direct_gap_eV": 3.37, "density_g_per_cm3": 2.09, "volume_Å3_per_atom": 10.65, "magnetic_order": "none", "covalent_groups_of_non_metals_per_formula_unit": {"C7H5BrO2": 1}, "dimensions_of_bonding": 0, "is_polar": false, "nearest_neighbours_Å": {"H–O": 1.01, "C–H": 1.08, "C–O": 1.23, "C–C": 1.38, "C–Br": 1.9}, "neighbours": {"C1": "2 O at 1.23 and 1.32 Å (123° apart) and 1 C at 1.48 Å", "C2, C3, C6 and C7": "1 H at 1.08 Å and 2 C at 1.38 to 1.40 Å (C–C–C 119 to 122°)", "C4": "3 C (2 at 1.40 and 1 at 1.48 Å)", "C5": "2 C at 1.39 and 1.40 Å (121° apart) and 1 Br at 1.90 Å", "H1": "1 O at 1.01 Å, facing 1 O at 1.58 Å (O–H···O 175°)", "H2, H3, H4 and H5": "1 C at 1.08 Å", "O1": "1 C at 1.23 Å", "O2": "1 H at 1.01 Å and 1 C at 1.32 Å", "Br": "1 C at 1.90 Å"}, "lowest_mixture_of_other_formulas": [{"formula": "C", "share_of_atoms": 0.467}, {"formula": "(H3O)Br·2H2O", "space_group": "Cc", "share_of_atoms": 0.367, "formation_energy_eV_per_atom": -0.978, "structure_is_from": "the Materials Project"}, {"formula": "(H3O)Br", "space_group": "R3m", "share_of_atoms": 0.167, "formation_energy_eV_per_atom": -0.827, "structure_is_from": "the Materials Project"}], "energy_above_that_mixture_meV_per_atom": 227}, "measured": ["Measured at 120 K: a = 14.796 Å, b = 3.991 Å, c = 22.924 Å and β = 96.91° (Kowalska et al., Acta Crystallographica E, 2014; COD 2240049). The relaxed volume is 4.9% smaller. In the measured cell, the relaxed fractional coordinates put every atom but H within 0.11 Å of its measured place, and every H within 0.25 Å. A measured place of H is often rough, above all where it was found with X-rays, which hardly see H and put it too near the atom that it is bonded to."], "notes_on_the_results": {"notes": ["DFT reaches this structure both by itself and after a learned potential has taken the relaxation's first steps. No distortion of lower symmetry was looked for, except any that an order of spins or orbitals brings, so the crystal may be unstable against one.", "The strongest bonds, judged by their lengths, form separate C₇H₅O₂Br groups, and the shortest contact between those is H–O at 1.58 Å. Between atoms other than H it is O–O at 2.59 Å.", "No moments survive from a start with parallel spins.", "The band gap is direct, at Γ."]}, "run_times": {"relaxation_and_ground_state": ["The learned potential PET-MAD, first guess at the structure, which DFT may not use (60 atoms): 33 s on 4 vCPUs (Intel Xeon).", "r²SCAN+rVV10 single point, 2 runs (60 atoms, 20 k-points, spin-polarised): 7 to 8 s each on 16 vCPUs (AMD EPYC).", "r²SCAN+rVV10 relaxation, 5 runs (60 atoms): from 8 s (20 k-points, 2 steps) to 59 s (20 k-points, 13 steps) on 16 vCPUs, summing to 2.4 min.", "r²SCAN+rVV10 single point with band energies, 2 runs (60 atoms, 20 k-points): 8 s (bands at 27 k-points) and 9 s (bands at 54 k-points) on 16 vCPUs (AMD EPYC).", "Together these used 48 vCPU-minutes."]}}